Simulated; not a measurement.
{"formula": "AgTaS3", "space_group": "Pnma", "property": "Bader charges", "method": {"name": "r²SCAN, with Bader's analysis of the density", "program": "our DFT code", "known_error": "In our tests on over 100 crystals, our DFT code's and VASP's mean charges of an element differed by 0.01 e in the median, and by about 0.3 e at most, in perchlorates, where our DFT code's match a calculation with all the electrons."}, "notes": ["Sites are numbered by element in the order of the structure's list, and are given only where an element's atoms differ by 0.05 e or more.", "A Bader charge is not an oxidation state: in a salt it's usually smaller, and in an alloy it also counts how the atoms share the space.", "Our own script averages the atoms' charges, and gives any maximum of the density on a bond between two like atoms of a non-metal or metalloid to those atoms.", "The values leave out spin–orbit coupling.", "The remaining notes are on the crystal's structure and ground state.", "r²SCAN puts Cu's and Ag's filled d levels too high, so such a compound's gap is typically 0.6 to 1.1 eV too narrow, and can close."], "caution": "The crystal's structure or ground state is in some doubt; see the notes after the results.", "structure": {"cell": {"a": 10.388, "b": 3.529, "c": 12.569}, "sites": [["Ag", "4c", 0.2412, 0.25, 0.2086], ["Ta", "4c", 0.4013, 0.25, 0.8739], ["S", "4c", 0.2538, 0.25, 0.4121], ["S", "4c", 0.4292, 0.25, 0.0905], ["S", "4c", 0.4373, 0.25, 0.6966]], "relaxed_in": "r²SCAN", "starting_structure": "a calculated one from the Open Quantum Materials Database"}, "values": {"mean_charges_e": {"Ag": 0.43, "Ta": 2.14, "S": -0.86}, "charges_of_unlike_sites_e": {"S1": -0.88, "S2": -0.97, "S3": -0.72}, "mean_basin_volumes_Å3": {"Ag": 20.6, "Ta": 12.1, "S": 26.3}}, "ground_state": {"method": "r²SCAN", "program": "our DFT code", "energy_above_hull_meV_per_atom": 32, "magnetic_order": "none"}, "notes_on_the_results": {"notes": ["The basins leave out 3% of the cell, where the density is under 0.001 electrons per bohr³.", "The remaining notes are on the crystal's structure and ground state.", "The crystal lies 32 meV per atom above another structure of this formula, one from our own calculations in space group P-1.", "Another structure of this formula, a measured one (COD 1509528) in space group Cmcm, lies 20 meV per atom below the crystal."]}, "run_times": {"this_property": ["Our DFT code, r²SCAN single point with Bader charges (20 atoms, 108 k-points): 21 s on 16 vCPUs (Intel Xeon)."]}}